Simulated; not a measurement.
{"formula": "C", "crystal": "diamond", "space_group": "Fd-3m", "property": "how much a point defect lowers the lattice thermal conductivity", "of": {"defect": "Pd on C's site", "site": "8a (0.125, 0.125, 0.125)", "charge": -1, "unpaired_electrons": 3, "guest's_distance_from_that_site_in_r²SCAN_Å": 0.0, "masses_amu": {"Pd": 106.4, "C": 12.0}, "1e20_per_cm3_as_percent_of_the_atoms": 0.056}, "series": ["Defects on C's site in diamond, at a charge of −1, as scatterers of heat", "Pd on C's site in diamond, at each charge, as a scatterer of heat", "Pd on C's site in different crystals, at a charge of −1, as a scatterer of heat"], "method": {"programs": "VASP 6.6.1 for the forces, phono3py 4.13 for three-phonon scattering and the Boltzmann equation, FourPhonon 1.3 for four-phonon scattering, and our own scripts for the sum over the three lowest branches, isotope scattering (by Tamura's formula), relaxations, force constants and T-matrix", "steps": ["The defect's spin and starting structure were taken from a separate search of ours in VASP, among several structures. By that search's energies in r²SCAN, set against HSE06's band edges, this is its stable charge for Fermi levels from 3.49 to 5.23 eV above the valence-band top, in a gap of 5.3 eV.", "It was relaxed in r²SCAN in supercells of 64 and 216 sites, and from r²SCAN's structure in HSE06 and in PBEsol in 64, each at that method's own lattice constants, in a uniform background charge, with its spin held. Since one k-point can distort a defect in the small supercell, r²SCAN relaxed it there with 4 symmetric ones, and the force that one alone then leaves was taken out of the other two methods' relaxations. Its distances and stretching constants are given for the large supercell in r²SCAN, and for the small one in the other two. ", "In each of those, force constants were calculated for the guest and its first neighbours, and for any far-moved or spin-bearing atoms and their neighbours, by moves of ±0.02 Å, with symmetry used for equivalent atoms. In r²SCAN's small supercell that was done for the nearest 17 atoms, out to about the second neighbours, and every method takes the outer ones' part from there. HSE06 and PBEsol take the change from the small supercell to the large one from r²SCAN. Further out, to about 7 Å, the change in the force constants comes from the defect's strain and the pure crystal's third-order constants.", "Each phonon's rate of scattering is the T-matrix's, which holds to all orders for one defect in an endless crystal (after Mingo and others, 2010). It's averaged over the defect's orientations, multiplied by the concentration, and added to the phonon's other rates. A rate that is given for a frequency is a weighted mean over the phonons within about 12% of it, each scaled to it as the fourth power (or within about 20% and as the square, for the pure crystal's). So near a sharp resonance it can be far from the rate at that very frequency. Mass and bonds interfere, so their separate parts don't add up to the whole. A resonance here is a frequency at which one scattering channel's phase shift rises through an odd multiple of π/2, where that channel scatters as strongly as it can. It may be sharp or very broad, and is counted only if the shift goes on by at least 0.1π before it falls back. The shifts are found with the crystal's spectrum smoothed over about 0.2% of its highest frequency, so a resonance that needs a sharper feature of that spectrum, such as a flat band's edge, isn't counted. In 200 tests on coarser grids of frequencies and wavevectors, 96% gave the same result within 3%. In the others the lowest resonance moved by up to 60%, or was found on only one grid.", "The pure crystal was relaxed in each method, at 0 K and with no thermal expansion. HSE06's was relaxed in r²SCAN with the hybrid's change in the forces and stress added, as found in a supercell of 64 atoms.", "Its harmonic force constants come from moving each atom by ±0.02 Å, in r²SCAN in a supercell of 216 atoms. HSE06's and PBEsol's are those, plus the method's own difference from r²SCAN in 64 atoms. Each supercell has one k-point, away from Γ, and a cutoff of 420 eV.", "Its third- and fourth-order constants were fitted to the forces in small, randomly shaken supercells, in r²SCAN and in PBEsol. HSE06 has no fit of its own. It takes r²SCAN's, with the third order multiplied by 1.06, the ratio of the two methods' cubic forces in one shaken supercell.", "The conductivity is the lattice's alone, with three-phonon, four-phonon and natural isotope scattering, and is a mean over directions unless one is named. Relaxation times were summed over a mesh of 29,791 wavevectors, except in the three lowest branches, which our own script summed over 6,000 distinct ones that crowd towards Γ. There the three- and four-phonon rates are interpolated, with the three-phonon ones near Γ calculated on meshes two and four times as fine. For longer waves than were calculated, both are taken to fall as the square of the frequency. What the full solution of the Boltzmann equation adds to the relaxation times' result was taken from a mesh of 9,261 wavevectors, and the tunnelling between branches was added."], "known_error": "This method missed our pass mark against measurements at 300 K. For 11 impurities that give few free carriers, r²SCAN's added thermal resistivity is typically off by a factor of 1.6, either way, where the mark was 1.5. The worst three are off by 2.5 to 3, and the conductivity itself typically by 22%. Of 21 pairs of their samples that differ clearly, 15 are in the right order. A twelfth impurity gave no result. It's much worse for dopants that give free carriers. For five in Si, 3C-SiC and GaN, the measured added resistivity is typically four times r²SCAN's, and can be far more, probably because the carriers' own scattering is left out. So these values aren't those of a crystal with that many free carriers. The change in the force constants is cut off beyond the nearest atoms, in every method alike. Against r²SCAN's own forces for a frozen sound wave, on ten dopants, that put the bonds' part of the scattering off by about 10% in the middle of the acoustic band, and by a typical factor of 1.5 (2.7 at worst) at the lowest frequencies tested, either way. Against published calculations of 12 defects, r²SCAN's added resistivity is within 40% for nine. For three shallow dopants it's about two to four times smaller than theirs, which we haven't explained."}, "results": {"r²SCAN": {"mean_conductivity_at_300_K_without_free_carriers_W_per_m_K": {"pure": 2250, "1e17 per cm³": 2230, "1e18 per cm³": 2090, "1e19 per cm³": 1460, "1e20 per cm³": 492, "1e21 per cm³": 118}, "defects_per_cm3_that_lower_it_by": {"a tenth": 1.5e+18, "half": 2.1e+19}, "with_1e20_defects_per_cm3": {"fall_at_300_K_percent": 78, "added_thermal_resistivity_at_300_K_m_K_per_kW": 1.6, "conductivity_at_300_K_with_part_of_the_scattering_W_per_m_K": {"the change of mass alone": 522, "the change of the bonds alone": 769}, "other_conductivities_W_per_m_K": {"at 200 K": {"pure": 4770, "with_defects": 636}, "at 400 K": {"pure": 1540, "with_defects": 457}, "at 600 K": {"pure": 964, "with_defects": 406}, "with boundaries that limit free paths to 20 nm, at 300 K": {"pure": 77.9, "with_defects": 62.4}, "with boundaries that limit free paths to 100 nm, at 300 K": {"pure": 314, "with_defects": 169}, "with boundaries that limit free paths to 1000 nm, at 300 K": {"pure": 1220, "with_defects": 320}}, "below_which_half_of_the_heat_is_carried_by_relaxation_times_at_300_K": {"frequency_THz": {"pure": 14}, "free_path_nm": {"pure": 500}}, "mean_scattering_rates_of_phonons_at_300_K_per_ns": {"4 THz": {"by_the_defects": 11, "by_their_mass_alone": 4.5, "by_their_bonds_alone": 0.25, "in_the_pure_crystal": 4.3}, "6 THz": {"by_the_defects": 960, "by_their_mass_alone": 64, "by_their_bonds_alone": 1.4, "in_the_pure_crystal": 8.7}, "8 THz": {"by_the_defects": 56, "by_their_mass_alone": 860, "by_their_bonds_alone": 5.2, "in_the_pure_crystal": 13}, "12 THz": {"by_the_defects": 48, "by_their_mass_alone": 120, "by_their_bonds_alone": 140, "in_the_pure_crystal": 19}, "16 THz": {"by_the_defects": 110, "by_their_mass_alone": 62, "by_their_bonds_alone": 140, "in_the_pure_crystal": 21}, "24 THz": {"by_the_defects": 120, "by_their_mass_alone": 76, "by_their_bonds_alone": 110, "in_the_pure_crystal": 40}}}, "lowest_resonance": {"frequency_THz": 5.6}, "the_guest's_neighbours": [{"to": "4 C", "distance_Å": 1.87, "stretching_constant_eV_per_Å2": 24.8}], "C's_neighbours_in_the_pure_crystal": [{"to": "4 C", "distance_Å": 1.54, "stretching_constant_eV_per_Å2": 13.8}], "principal_stiffnesses_against_moving_that_atom_alone_eV_per_Å2": {"Pd": [38.5, 38.5, 38.5], "C in the pure crystal": [46.2, 46.2, 46.2]}}, "HSE06": {"mean_conductivity_at_300_K_without_free_carriers_W_per_m_K": {"pure": 2510, "1e17 per cm³": 2480, "1e18 per cm³": 2310, "1e19 per cm³": 1600, "1e20 per cm³": 535, "1e21 per cm³": 127}, "defects_per_cm3_that_lower_it_by": {"a tenth": 1.4e+18, "half": 2e+19}, "with_1e20_defects_per_cm3": {"fall_at_300_K_percent": 79, "added_thermal_resistivity_at_300_K_m_K_per_kW": 1.5, "conductivity_at_300_K_with_part_of_the_scattering_W_per_m_K": {"the change of mass alone": 558, "the change of the bonds alone": 873}, "other_conductivities_W_per_m_K": {"at 200 K": {"pure": 5440, "with_defects": 692}, "at 400 K": {"pure": 1700, "with_defects": 498}, "at 600 K": {"pure": 1060, "with_defects": 444}, "with boundaries that limit free paths to 20 nm, at 300 K": {"pure": 79.3, "with_defects": 64.0}, "with boundaries that limit free paths to 100 nm, at 300 K": {"pure": 323, "with_defects": 176}, "with boundaries that limit free paths to 1000 nm, at 300 K": {"pure": 1300, "with_defects": 340}}, "below_which_half_of_the_heat_is_carried_by_relaxation_times_at_300_K": {"frequency_THz": {"pure": 14}, "free_path_nm": {"pure": 580}}, "mean_scattering_rates_of_phonons_at_300_K_per_ns": {"4 THz": {"by_the_defects": 11, "by_their_mass_alone": 4.1, "by_their_bonds_alone": 0.24, "in_the_pure_crystal": 3.3}, "6 THz": {"by_the_defects": 980, "by_their_mass_alone": 56, "by_their_bonds_alone": 1.3, "in_the_pure_crystal": 6.9}, "8 THz": {"by_the_defects": 55, "by_their_mass_alone": 810, "by_their_bonds_alone": 5.0, "in_the_pure_crystal": 11}, "12 THz": {"by_the_defects": 46, "by_their_mass_alone": 130, "by_their_bonds_alone": 140, "in_the_pure_crystal": 17}, "16 THz": {"by_the_defects": 110, "by_their_mass_alone": 64, "by_their_bonds_alone": 140, "in_the_pure_crystal": 19}, "24 THz": {"by_the_defects": 120, "by_their_mass_alone": 75, "by_their_bonds_alone": 110, "in_the_pure_crystal": 38}}}, "lowest_resonance": {"frequency_THz": 5.6}, "the_guest's_neighbours": [{"to": "4 C", "distance_Å": 1.86, "stretching_constant_eV_per_Å2": 26.6}], "C's_neighbours_in_the_pure_crystal": [{"to": "4 C", "distance_Å": 1.53, "stretching_constant_eV_per_Å2": 15.6}], "principal_stiffnesses_against_moving_that_atom_alone_eV_per_Å2": {"Pd": [39.0, 39.3, 39.3], "C in the pure crystal": [48.9, 48.9, 48.9]}}, "PBEsol": {"mean_conductivity_at_300_K_without_free_carriers_W_per_m_K": {"pure": 2220, "1e17 per cm³": 2200, "1e18 per cm³": 2060, "1e19 per cm³": 1450, "1e20 per cm³": 495, "1e21 per cm³": 117}, "defects_per_cm3_that_lower_it_by": {"a tenth": 1.5e+18, "half": 2.1e+19}, "with_1e20_defects_per_cm3": {"fall_at_300_K_percent": 78, "added_thermal_resistivity_at_300_K_m_K_per_kW": 1.6, "conductivity_at_300_K_with_part_of_the_scattering_W_per_m_K": {"the change of mass alone": 522, "the change of the bonds alone": 786}, "other_conductivities_W_per_m_K": {"at 200 K": {"pure": 4770, "with_defects": 642}, "at 400 K": {"pure": 1510, "with_defects": 459}, "at 600 K": {"pure": 934, "with_defects": 404}, "with boundaries that limit free paths to 20 nm, at 300 K": {"pure": 79.5, "with_defects": 63.9}, "with boundaries that limit free paths to 100 nm, at 300 K": {"pure": 319, "with_defects": 173}, "with boundaries that limit free paths to 1000 nm, at 300 K": {"pure": 1210, "with_defects": 325}}, "below_which_half_of_the_heat_is_carried_by_relaxation_times_at_300_K": {"frequency_THz": {"pure": 14}, "free_path_nm": {"pure": 490}}, "mean_scattering_rates_of_phonons_at_300_K_per_ns": {"4 THz": {"by_the_defects": 13, "by_their_mass_alone": 4.8, "by_their_bonds_alone": 0.26, "in_the_pure_crystal": 4.1}, "6 THz": {"by_the_defects": 800, "by_their_mass_alone": 74, "by_their_bonds_alone": 1.4, "in_the_pure_crystal": 8.2}, "8 THz": {"by_the_defects": 53, "by_their_mass_alone": 850, "by_their_bonds_alone": 5.5, "in_the_pure_crystal": 13}, "12 THz": {"by_the_defects": 48, "by_their_mass_alone": 110, "by_their_bonds_alone": 160, "in_the_pure_crystal": 19}, "16 THz": {"by_the_defects": 120, "by_their_mass_alone": 61, "by_their_bonds_alone": 140, "in_the_pure_crystal": 22}, "24 THz": {"by_the_defects": 110, "by_their_mass_alone": 80, "by_their_bonds_alone": 100, "in_the_pure_crystal": 42}}}, "lowest_resonance": {"frequency_THz": 5.5}, "the_guest's_neighbours": [{"to": "4 C", "distance_Å": 1.86, "stretching_constant_eV_per_Å2": 25.4}], "C's_neighbours_in_the_pure_crystal": [{"to": "4 C", "distance_Å": 1.54, "stretching_constant_eV_per_Å2": 14.2}], "principal_stiffnesses_against_moving_that_atom_alone_eV_per_Å2": {"Pd": [37.8, 37.8, 37.8], "C in the pure crystal": [45.1, 45.1, 45.1]}}}, "agreement": "At 300 K, 1e20 of these defects per cm³ lower the mean conductivity by 78% in r²SCAN, 79% in HSE06 and 78% in PBEsol. So the methods agree closely on the added resistivity, whose largest value is 1.08 times the smallest. Beside that of the C that it replaces, the guest's mean stiffness is 17% lower in r²SCAN, 20% lower in HSE06 and 16% lower in PBEsol. In every method the change of mass alone scatters more than that of the bonds. The lowest resonance is at 5.6 THz in r²SCAN, 5.6 THz in HSE06 and 5.5 THz in PBEsol.", "structure": {"host": {"cell_in_Å": {"r²SCAN": {"a": 3.561}, "HSE06": {"a": 3.543}, "PBEsol": {"a": 3.555}}, "sites_in_r²SCAN": [["C", "8a", 0.125, 0.125, 0.125]], "origin_choice": 2, "starting_structure": "a measured one from the Crystallography Open Database"}, "the_guest's_place_in_r²SCAN_as_fractions_of_the_cell": [0.125, 0.125, 0.125], "nearby_atoms_in_r²SCAN_in_Å_from_the_guest_with_x_along_a_and_y_in_the_plane_of_a_and_b": [["Pd", 0.0, 0.0, 0.0], ["C", 1.08, -1.08, 1.08], ["C", 1.08, 1.08, -1.08], ["C", -1.08, 1.08, 1.08], ["C", -1.08, -1.08, -1.08], ["C", -0.02, 1.82, 1.82], ["C", -1.82, 0.02, 1.82], ["C", -1.82, 1.82, 0.02], ["C", -0.02, -1.82, -1.82], ["C", -1.82, -1.82, -0.02], ["C", 1.82, 1.82, -0.02], ["C", 1.82, 0.02, -1.82], ["C", 0.02, 1.82, -1.82], ["C", -1.82, -0.02, -1.82], ["C", 0.02, -1.82, 1.82], ["C", 1.82, -1.82, 0.02], ["C", 1.82, -0.02, 1.82]]}, "notes": {"on all the methods": ["These values are for this defect alone, spread at random, with no clusters or precipitates. The higher concentrations may be far more than the crystal can dissolve.", "A charged defect comes with free carriers or with other defects that balance its charge, and their own scattering is left out, as is any heat that carriers conduct. For a shallow dopant, the free carriers can scatter more than the dopant does.", "Scattering by the defect's spin, or by its hopping between equivalent distortions, is left out.", "In r²SCAN the defect has less symmetry in the small supercell than in the large one. So where HSE06 and PBEsol split neighbours or stiffnesses that are alike in r²SCAN, that's probably their small supercell's doing.", "Spin–orbit coupling is left out.", "In r²SCAN, the added resistivity at 1e20 per cm³ changes by 1.1% without the finest mesh of wavevectors, by relaxation times, and by 0.11% if the second neighbours' own force constants come from the strain alone.", "In the small supercell, one k-point leaves a force of up to 0.30 eV/Å in r²SCAN on the structure that was relaxed with several. So the defect feels its periodic images strongly there, and the other methods' differences from r²SCAN are less sure.", "The pure crystal's own force constants and scattering rates were calculated once beforehand, in 65 core-hours, which the runs below leave out.", "VASP prints its BRMIX warning once in a charged cell's first, rough run, since that starts from neutral atoms' density. That one is harmless."]}, "run_times": ["r²SCAN relaxation in VASP, 2 runs (64 to 216 atoms): 195 to 622 s each on 32 vCPUs (AMD EPYC, Intel Xeon).", "r²SCAN relaxation in VASP (64 atoms): 51 s on 16 vCPUs (AMD EPYC).", "r²SCAN force constants in VASP (64 atoms): 1,161 s on 16 vCPUs (AMD EPYC).", "the change in the force constants, and the supercell's stability, 4 runs: 2 s each on 4 vCPUs (AMD EPYC).", "r²SCAN force constants in VASP, 2 runs (216 atoms): 655 to 712 s each on 32 vCPUs (Intel Xeon).", "the T-matrix, and the Boltzmann equation in phono3py, 3 runs: 299 to 513 s each on 16 vCPUs (AMD EPYC, Intel Xeon).", "the scattering's phase shifts, for any resonances, 3 runs: 71 to 94 s each on 16 vCPUs (AMD EPYC, Intel Xeon).", "HSE06 relaxation in VASP (64 atoms): 289 s on 16 vCPUs (Intel Xeon).", "HSE06 single point, with the orbitals' phases, in VASP (64 atoms): 149 s on 16 vCPUs (Intel Xeon).", "HSE06 force constants in VASP (64 atoms): 1,225 s on 16 vCPUs (AMD EPYC).", "PBEsol relaxation in VASP (64 atoms): 75 s on 16 vCPUs (AMD EPYC).", "PBEsol force constants in VASP (64 atoms): 221 s on 16 vCPUs (AMD EPYC)."]}